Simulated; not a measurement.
{"material": "anatase TiO₂ with 1 Zn for Ti and 1 O vacancy in 8 formula units, in the lowest arrangement found, stress-free", "wanted": "its permittivity, soft modes and gap, as a capacitor's dielectric", "series": ["anatase TiO₂ with 1 M for Ti and 1 O vacancy in 8 formula units, in the lowest arrangement found, stress-free: M changes", "anatase TiO₂ with n times 1 Zn for Ti and 1 O vacancy, in the lowest arrangement found, stress-free: the share changes", "anatase TiO₂ with 1 Zn for Ti in 8 formula units, made neutral, in the lowest arrangement found, stress-free: what makes it neutral changes"], "method": "Plane-wave PAW DFT in VASP 6.6.1 (a patched build, r10), at 0 K and without spin, in a neutral periodic cell, Ti₇ZnO₁₅. It has a cutoff of 600 eV, mostly the GW potentials, a correction for Pulay stress, and 8 k-points, moved a quarter of a step off Γ. The learned potential PET-MAD relaxed all 5 distinct arrangements of the added and missing atoms. It then searched for distortions from 184 shaken starts, and PBEsol relaxed its lowest 2 minima and went on from the lowest. The arrangements had two searches, of which the second and longer favoured symmetric ones, and replaced the first only if PBEsol put it 3 meV per formula unit lower. Each functional relaxed the atoms and the lattice itself, and went on downhill wherever a vibration at Γ was unstable, alone or with a strain, whose stiffness was taken from the learned potential. So only distortions with this cell's period were tried. Force constants are by central differences: along all 66 directions in PBEsol, and along the soft and polar ones (16 in r²SCAN+rVV10 and 19 in the LDA) in the others, with PBEsol's between the rest. Optical permittivities and Born charges are by perturbation theory, which VASP doesn't have for meta-GGAs. So each permittivity that is labelled r²SCAN+rVV10 has that functional's structure and forces, but PBEsol's optical part and Born charges on that structure. For fields of 1 MV/cm, the atoms are relaxed at fixed strain under the field's forces on their zero-field Born charges, with the symmetry that the field leaves. Gaps are on a finer mesh through Γ. A hybrid's is for the r²SCAN+rVV10 structure, as PBEsol's gap there plus the hybrid's change from it on a coarse mesh. The dielectric-dependent hybrid is PBE0 with its share of exact exchange set to 1 over PBEsol's mean optical permittivity there. In r²SCAN+rVV10 the force on an atom of Zn has a numerical ripple as it crosses the real-space grid. That was measured by sliding the whole crystal rigidly, at one k-point, and taken off the force constants, though some of it remains in the structure and in the values in a field. ", "definitions": "Permittivities are relative and at fixed strain, for one domain with classical ions at 0 K, and have no part from moving walls, hopping defects or carriers. a, b and c are the conventional axes of the ideal anatase structure, as this cell deforms them. Where it shears them, values along a, b and c are along the three perpendicular directions that lie nearest to them. A mean is a third of the trace. A numerical range is for every force constant being 0.1 eV/Å² stiffer or softer, and a permittivity is given as over a value where a direction that carries a dipole is too flat to resolve. The permittivity between two fields is the change in electric displacement over the change in field, each applied to the relaxed cell. An axis's soft mode is the lowest transverse vibration that gives at least a tenth of the ions' permittivity along it, or else the one that gives most. Where several give about a tenth, a slight change in the forces can change which that is. A negative frequency is an imaginary one. A polar distortion is one that allows a polarisation which the ions on their ideal sites wouldn't, and may be only a dopant's off-centring. Shifts are from the nearest ideal sites, less the anions' mean shift. Their polarisation has no part from the electrons, and includes that of the atoms that move around a dopant or vacancy, which isn't ferroelectricity. Space groups hold within 0.012 Å, and coordinations are Hoppe's effective ones. A cell's framework is the bonds of the cations on Ti's sites, up to 1.3 times each one's mean length. The cell counts as its phase while it keeps most of the ideal framework's bonds, gains few others, and keeps roughly its shape, so it may be tilted, distorted, or rebuilt around a dopant.", "known_errors": ["Against measurements, where the first method is judged by marks that were set beforehand. In these checks alone, a cell with any polar distortion counts as having a 1/ε of 0, since none of the measured crystals is ferroelectric.", "1/ε of rutile, anatase, SnO₂ and GeO₂ at room temperature, in r²SCAN+rVV10, PBEsol and the LDA: 7 values are off by a mean 27%, 31% and 21%, or with signs −23%, −31% and −19% (mark 20%). That misses.", "1/ε of rutile, titanates and BaZrO₃ under 50 K, in r²SCAN+rVV10, PBEsol and the LDA: 6 values are off by a mean 32%, 49% and 31%, or with signs −27%, −49% and −2.7% (mark 20%). That misses.", "1/ε between undoped oxides or their axes, in r²SCAN+rVV10, PBEsol and the LDA: 20 changes are off by 23%, 24% and 26% of their mean size (mark 50%); the sign is right in 20, 20 and 20 of 20 (mark 80%). That passes. Scored again afterwards, with each polar cell's own permittivity: 20 changes are off by 24%, 26% and 26% of their mean size; the sign is right in 20, 19 and 20 of 20.", "1/ε with doping or alloying, in rutile, perovskites and MgO, where Al in rutile has only a sign, in r²SCAN+rVV10, PBEsol and the LDA: 7 changes are off by 132%, 122% and 136% of their mean size (mark 50%); the sign is right in 8, 5 and 7 of 10 (mark 80%). That misses. Scored again afterwards, with each polar cell's own permittivity: 7 changes are off by 62%, 72% and 63% of their mean size; the sign is right in 8, 6 and 7 of 10.", "SrTiO₃'s permittivity between ±1 MV/cm at room temperature, from a fit that is probably extrapolated, and which of two directions in rutile a field lowers more, in r²SCAN+rVV10, PBEsol and the LDA: 1 value is off by 39%, 54% and 17%, or with signs 39%, 54% and 17% (mark 30%); the sign is right in 1, 1 and 1 of 1 (mark 100%). That misses.", "Undoped oxides' soft modes at room temperature, in r²SCAN+rVV10, PBEsol and the LDA: 11 values are off by a mean 17%, 27% and 15%, or with signs −14%, −27% and −9% (mark 15%). That misses.", "Undoped oxides' lattice constants at room temperature, in r²SCAN+rVV10, PBEsol and the LDA: 12 values are off by a mean 0.2%, 0.3% and 1.2%, or with signs −0.2%, −0.3% and −1.2% (mark 0.5%). That passes.", "Undoped oxides' optical permittivity, which for the first method is PBEsol's on its structure, in r²SCAN+rVV10, PBEsol and the LDA: 7 values are off by a mean 15%, 16% and 15%, or with signs 15%, 16% and 15% (mark 10%). That misses.", "Undoped oxides' gaps, mostly optical ones, in HSE06, the dielectric-dependent hybrid, r²SCAN+rVV10, PBEsol and the LDA: 18 values are off by a mean 8%, 6%, 29%, 42% and 40%, or with signs −2.6%, 3.0%, −29%, −42% and −40% (mark 10%); 11 changes are off by 38%, 20%, 38%, 48% and 43% of their mean size (mark 50%); the sign is right in 10, 11, 10, 9 and 10 of 11 (mark 80%). That passes.", "A ferroelectric cell's permittivity is that of one frozen domain. So a dopant or strain that makes it more polar can lower it here, and yet raise it at room temperature, by bringing the Curie point nearer. No such permittivity has a check against measurements.", "A finer k-mesh moved a soft mode's force constant by up to 0.1 eV/Å² in rutile, anatase and SrTiO₃, which is about 3% of a permittivity of 100, and 30% of one of 1,000. Equivalent axes can differ by as much. Four cases were repeated whole on finer meshes, which moved their gaps by under 1%.", "In the first 63 repeats in Quantum ESPRESSO, with other potentials, PBEsol's 1/ε differed by a median 3%. Soft crystals differed more: KTaO₃'s permittivity was about 330 here and 2,500 there, and BaO's 109 and 75.", "A doped cell is one arrangement, and not an average over them. So the arrangement, and the cell's shape, can decide the sign of a change, and of a trend with the share.", "The learned potential slightly favours polar forms. Of the first 135 cells that were searched again from another seed, two ended lower, by 1 and 4 meV per formula unit. "], "doubts": ["Some of these results are doubtful; see the notes after them."], "static_permittivity_along_a_b_c": {"r²SCAN+rVV10": [52.2, 37.3, 23.7], "LDA": [63.1, 33.3, 22.6]}, "mean_static_permittivity": {"r²SCAN+rVV10": 37.7, "LDA": 39.7}, "principal_static_permittivities": {"r²SCAN+rVV10": [22.3, 37.3, 53.6], "LDA": [22.5, 33.3, 63.3]}, "optical_permittivity_along_a_b_c": {"LDA": [5.42, 6.23, 5.7]}, "soft_mode_along_a_b_c_per_cm": {"r²SCAN+rVV10": [44, 175, 280], "LDA": [38, 292, 278]}, "its_share_of_the_ions'_permittivity": {"r²SCAN+rVV10": [0.11, 0.18, 0.14], "LDA": [0.15, 0.26, 0.1]}, "gap_eV": {"r²SCAN+rVV10": 2.72, "LDA": 2.27, "HSE06": 3.91, "dielectric-dependent hybrid": 3.96}, "dielectric-dependent_hybrid's_share_of_exact_exchange": 0.175, "space_group": {"r²SCAN+rVV10": "Cm, with a polar distortion", "PBEsol": "Cm, with a polar distortion", "LDA": "Cm, with a polar distortion"}, "a_b_c_A": {"r²SCAN+rVV10": [3.869, 3.7, 9.935], "LDA": [3.837, 3.665, 9.861]}, "angles_deg": {"r²SCAN+rVV10": [90.0, 88.5, 90.0], "LDA": [90.0, 88.3, 90.0]}, "volume_per_formula_unit_A3": {"r²SCAN+rVV10": 35.55, "LDA": 34.65}, "what_explains_them_in_r²SCAN+rVV10": {"by_element": {"Ti": {"mean_bond_A": 1.915, "shortest_bond_A": 1.766, "coordination": 5.4, "largest_shift_A": 0.33}, "Zn": {"mean_bond_A": 2.005, "shortest_bond_A": 1.922, "coordination": 4.4, "largest_shift_A": 0.41}, "O": {"largest_shift_A": 1.08}}, "framework's_bonds": {"ideal": 45, "lost": 1, "new": 0}, "cations_on_the_sites_beside_each_anion_vacancy": ["Ti Ti Ti"], "valence_edge": {"over_the_mean_potential_at_the_oxygen_cores_eV": 122.42, "elements'_shares": {"O": 0.88, "Zn": 0.08, "Ti": 0.05}}, "conduction_edge": {"over_the_mean_potential_at_the_oxygen_cores_eV": 125.14, "elements'_shares": {"Ti": 0.97}}}, "changes": {"from": "anatase TiO₂, stress-free", "1000 over the mean static permittivity": {"r²SCAN+rVV10": 5.5, "LDA": 2.8, "methods_agree_on_the_sign": "yes"}, "the permittivity between fields of ±1 MV/cm along the most polarisable axis": {"r²SCAN+rVV10": 13.3, "LDA": 3.1, "methods_agree_on_the_sign": "yes"}, "the gap, in eV": {"r²SCAN+rVV10": 0.17, "LDA": 0.16, "HSE06": 0.22, "dielectric-dependent hybrid": 0.46, "methods_agree_on_the_sign": "yes"}}, "r²SCAN+rVV10_structure": {"cell_A": [[3.869, 3.7, 0.05], [3.869, -3.7, 0.05], [-0.126, 0.0, -9.934]], "fractional_positions": {"Ti": "0.0212 0.5212 0.4910; 0.4632 0.9632 0.4870; 0.2508 0.2526 0.2419; 0.0055 0.9967 0.0093; 0.7630 0.2630 0.7691; 0.7526 0.7508 0.2419; 0.4967 0.5055 0.0093", "Zn": "0.2040 0.7040 0.7630", "O": "0.0362 0.5362 0.2899; 0.9620 0.4620 0.6766; 0.0008 0.9960 0.8108; 0.5166 0.0166 0.2983; 0.2669 0.2335 0.0516; 0.2061 0.2236 0.4498; 0.9986 0.0191 0.2104; 0.2439 0.7439 0.5495; 0.2251 0.7251 0.9874; 0.4960 0.5008 0.8108; 0.6011 0.1011 0.6314; 0.7335 0.7669 0.0516; 0.7236 0.7061 0.4498; 0.7635 0.2635 0.9668; 0.5191 0.4986 0.2104"}}, "notes_on_the_results": {"doubts": ["In PBEsol a field of 1 MV/cm seems to switch the cell to another polarisation or form, which may even lie slightly lower, so the permittivity between the fields includes that jump, and may not be reversible.", "In r²SCAN+rVV10 a field of 1 MV/cm polarises it over 50% more than its static permittivity would, so it's probably driven into or near another form, and may not come back.", "In r²SCAN+rVV10, PBEsol and the LDA the cell is polar, so its permittivity may be a frozen ferroelectric's, and far from that at room temperature."]}, "run_times": ["a search with the learned potential PET-MAD (23 atoms): 145 s on 16 vCPUs (AMD EPYC).", "a search with the learned potential PET-MAD (23 atoms): 212 s on 32 vCPUs (AMD EPYC).", "PBEsol relaxation in VASP, 3 runs (23 atoms): 161 to 598 s each on 16 vCPUs (AMD EPYC).", "PBEsol forces on displaced atoms in VASP, 3 runs (23 atoms): 945 to 1,126 s each on 16 vCPUs (AMD EPYC, Intel Xeon).", "r²SCAN+rVV10 relaxation in VASP, 2 runs (23 atoms): 1,194 to 1,388 s each on 16 vCPUs (AMD EPYC, Intel Xeon).", "PBEsol permittivity and Born charges by perturbation theory in VASP, 2 runs (23 atoms): 532 to 582 s each on 16 vCPUs (AMD EPYC, Intel Xeon).", "r²SCAN+rVV10 forces on displaced atoms in VASP, 4 runs (23 atoms): 573 to 1,422 s each on 16 vCPUs (AMD EPYC).", "r²SCAN+rVV10 forces on a crystal that slides across the grid in VASP (23 atoms): 834 s on 16 vCPUs (Intel Xeon).", "r²SCAN+rVV10 relaxation under constant forces in VASP, 3 runs (23 atoms): 538 to 1,351 s each on 16 vCPUs (AMD EPYC, Intel Xeon).", "r²SCAN+rVV10 levels on a fine mesh in VASP (23 atoms): 664 s on 16 vCPUs (AMD EPYC).", "PBEsol relaxation under constant forces in VASP, 2 runs (23 atoms): 215 to 475 s each on 16 vCPUs (AMD EPYC).", "PBEsol levels on a fine mesh in VASP, 2 runs (23 atoms): 255 to 269 s each on 16 vCPUs (AMD EPYC).", "LDA relaxation in VASP (23 atoms): 283 s on 16 vCPUs (Intel Xeon).", "LDA forces on displaced atoms in VASP, 3 runs (23 atoms): 166 to 650 s each on 16 vCPUs (AMD EPYC, Intel Xeon).", "LDA permittivity and Born charges by perturbation theory in VASP (23 atoms): 742 s on 16 vCPUs (AMD EPYC).", "LDA relaxation under constant forces in VASP, 2 runs (23 atoms): 156 to 165 s each on 16 vCPUs (Intel Xeon).", "LDA levels on a fine mesh in VASP (23 atoms): 382 s on 16 vCPUs (AMD EPYC).", "HSE06 single point in VASP (23 atoms): 563 s on 32 vCPUs (AMD EPYC).", "dielectric-dependent hybrid single point in VASP (23 atoms): 551 s on 32 vCPUs (Intel Xeon).", "a relaxation with the learned potential PET-MAD (23 atoms): 52 s on 8 vCPUs (Intel Xeon)."]}